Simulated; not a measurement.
{"material": "amorphous HfAl₂O₅", "defect": "electrons trapped by the film itself, singly and as a closed-shell pair", "method": "These results are calculated by density functional theory, in the hybrid HSE06 unless a key names another functional. The film is modelled by 6 periodic cells, with no surface, which were chosen from 8 for a low energy and a wide gap. First the learned potential PET-MAD-S 1.6 quenched them from the melt at about 70 K/ps, with springs to keep hot anions from pairing. r²SCAN then aged each by keeping whichever of over 100 local disturbances lowered it, and r²SCAN+rVV10 relaxed it to zero stress. Plain r²SCAN then relaxed its atoms once more. Each site is one cell, with the deepest trap that was found in it at each charge. A pair can lie elsewhere than a single carrier, or switch several bonds, so U needn't be one trap's. Our plane-wave PAW DFT code relaxed each charge at fixed volume and spin, first in r²SCAN (500 eV) from distorted starts and from the neighbouring charges' structures, and then in HSE06 (450 eV) from the best of those, at the k-point (¼, ¼, ¼), with Γ too for the band edges. Spin–orbit coupling and zero-point motion are left out. Charged cells have Kumagai and Oba's correction, and vertical levels that of Gake et al., both in our own code, with the film's dielectric constants from perturbation theory in r²SCAN, at Γ in one to three of its cells.", "known_error": "In our tests, mostly on vacancies, H and main-group guests in oxides and nitrides, a site's thermodynamic level in HSE06 moved by 0.05 eV in VASP at the same structures (root mean square), by 0.2 in a cell four times as large, and by 0.2 with 60% more starts, which moved a mean of six sites by 0.1. Most hardly moved, and a few by 1 eV or more. Those starts moved HSE06's vertical levels by 0.4 eV, and formation energies in both HSE06 and r²SCAN by 0.2, apart from two sites in Si₃N₄. Where we compared them, HSE06's gaps of such cells lay from about 1.5 eV under measured ones (SiO₂ and AlN) to about 1 over (Nb₂O₅), so whether a level near an edge is in a real film's gap isn't settled.", "check_against_measurements": "In HSE06, eleven vertical levels in amorphous oxides were 0.9 eV from measured absorption, photoemission and detrapping energies (root mean square), which misses our bar of 0.6, though an absorption also has the attraction that these leave out. The error in a change was 1.2 eV, against 2.1 for predicting none. HSE06's thermodynamic levels in two silicate glasses failed against redox potentials in melts: under 80% of pairs were in order, and changes were worse than predicting none. A melt compensates each charge and these cells don't, and the errors follow the defect's charge, by about 1 eV for each unit.", "definitions": "A level is the Fermi level at which two relaxed charges are equal in energy, whatever barrier lies between them. A vertical level keeps the atoms of its first charge, and has no attraction between electron and hole. Each method's edges are its own highest filled and lowest empty levels of the same cell with nothing added. They can be tail states, and they and the film's own traps can lie on the miscoordinated atoms that a fast quench leaves. U is the level at which a charge gains an electron less that at which it loses one. A carrier counts as spread if under about half of it lies in a sphere of 15 atoms' volume. So small a cell can't hold a shallow, hydrogen-like state. A state with no unpaired electron is spin-restricted. Each method has its own state of each charge, which is the lowest that it found, except that one with a spread carrier has to be 0.7 eV lower to count. Charges that weren't tried can be lower, as the film itself can trap further carriers. A bond is any contact within 0.45 Å of the covalent radii's sum that no third atom bridges at over 80°.", "charges_tried": ["0", "−1", "−2"], "sites": 6, "levels": [{"charges": "0/−1", "above_valence_edge_in_hse06_ev": {"mean": 5.22, "standard_deviation": 0.3, "sites": 6}, "below_conduction_edge_in_hse06_ev": {"mean": 0.51, "standard_deviation": 0.21, "sites": 6}, "above_valence_edge_by_site_in_hse06_ev": [5.24, 5.65, 5.15, 4.87, 5.49, 4.94], "above_valence_edge_in_r2scan_ev": {"mean": 4.34, "standard_deviation": 0.28, "sites": 6}}, {"charges": "−1/−2", "above_valence_edge_in_hse06_ev": {"mean": 5.24, "standard_deviation": 0.45, "sites": 6}, "below_conduction_edge_in_hse06_ev": {"mean": 0.49, "standard_deviation": 0.42, "sites": 6}, "above_valence_edge_by_site_in_hse06_ev": [5.72, 4.72, 5.84, 4.93, 5.14, 5.06], "above_valence_edge_in_r2scan_ev": {"mean": 4.42, "standard_deviation": 0.39, "sites": 6}, "notes_on_hse06": ["At 1 of the 6 sites it lies above the conduction edge, so charge −2 is at best metastable."]}, {"charges": "0/−2", "above_valence_edge_in_hse06_ev": {"mean": 5.23, "standard_deviation": 0.25, "sites": 6}, "below_conduction_edge_in_hse06_ev": {"mean": 0.5, "standard_deviation": 0.16, "sites": 6}, "above_valence_edge_by_site_in_hse06_ev": [5.48, 5.18, 5.5, 4.9, 5.32, 5.0], "above_valence_edge_in_r2scan_ev": {"mean": 4.38, "standard_deviation": 0.21, "sites": 6}}], "vertical_levels": [{"from_charge": "−1", "to_charge": "0", "above_valence_edge_in_hse06_ev": {"mean": 3.67, "standard_deviation": 0.39, "sites": 6}, "below_conduction_edge_in_hse06_ev": {"mean": 2.06, "standard_deviation": 0.26, "sites": 6}, "above_valence_edge_by_site_in_hse06_ev": [3.81, 4.12, 3.78, 3.48, 3.84, 2.99]}, {"from_charge": "−1", "to_charge": "−2", "above_valence_edge_in_hse06_ev": {"mean": 6.26, "standard_deviation": 0.03, "sites": 2}, "below_conduction_edge_in_hse06_ev": {"mean": -0.74, "standard_deviation": 0.01, "sites": 2}, "above_valence_edge_by_site_in_hse06_ev": [null, null, null, 6.28, null, 6.24], "notes_on_hse06": ["At 4 of the 6 sites there is no value, as a carrier lay away from the defect, the orbital nearest the gap wasn't the defect's, the changed state wasn't found on it, or a calculation failed. The mean leaves such sites out.", "At 2 of the 6 sites it lies within the conduction band."]}, {"from_charge": "−2", "to_charge": "−1", "above_valence_edge_in_hse06_ev": {"mean": 3.56, "standard_deviation": 0.68, "sites": 6}, "below_conduction_edge_in_hse06_ev": {"mean": 2.17, "standard_deviation": 0.67, "sites": 6}, "above_valence_edge_by_site_in_hse06_ev": [3.77, 3.36, 4.73, 2.82, 2.99, 3.67]}], "u_by_charge_in_hse06_ev": {"−1": {"mean": 0.01, "standard_deviation": 0.59, "sites": 6}}, "states_in_hse06": [{"charge": "0", "sites_where_it_is_the_lowest_of_the_charges_tried_somewhere_in_the_gap": 6, "sites_by_unpaired_electrons": {"0": 6}}, {"charge": "−1", "sites_by_where_its_carriers_lie": {"bound": 6}, "sites_where_it_is_the_lowest_of_the_charges_tried_somewhere_in_the_gap": 4, "sites_by_unpaired_electrons": {"1": 6}, "sites_by_element_with_most_spin": {"Hf": 6}}, {"charge": "−2", "sites_by_where_its_carriers_lie": {"bound": 6}, "sites_where_it_is_the_lowest_of_the_charges_tried_somewhere_in_the_gap": 5, "sites_by_unpaired_electrons": {"0": 6}}], "film": {"cells": 6, "atoms_in_a_cell": {"Al": 28, "Hf": 14, "O": 70}, "atoms_of_all_its_cells_by_number_of_bonds_in_r2scan": {"Al": {"4": 67, "5": 84, "6": 17}, "Hf": {"5": 4, "6": 35, "7": 39, "8": 6}, "O": {"2": 12, "3": 315, "4": 93}}, "density_in_r2scan_rvv10_g_per_cm3": 5.79, "static_dielectric_constant_in_r2scan": 13.41, "electronic_dielectric_constant_in_r2scan": 3.41, "gap_in_hse06_ev": 5.73, "gap_in_r2scan_ev": 4.59}, "run_times": ["a batch of r²SCAN relaxations in our DFT code, 58 runs (112 atoms): 14 to 1,003 s each on 16 vCPUs (AMD EPYC).", "a batch of r²SCAN single points in our DFT code, 6 runs (112 atoms): 10 to 14 s each on 16 vCPUs (AMD EPYC).", "a batch of HSE06 relaxations in our DFT code, 26 runs (112 atoms): 108 to 3,805 s each on 16 vCPUs (AMD EPYC, Intel Xeon).", "a batch of HSE06 single points in our DFT code, 12 runs (112 atoms): 27 to 405 s each on 16 vCPUs (AMD EPYC)."]}